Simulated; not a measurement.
{"formula": "HgBeS2", "space_group": "P-4m2", "property": "band gap under pressure", "method": {"name": "r²SCAN, from cells of slightly less and more volume with the shape and atoms relaxed, at 0 K", "program": "dft", "known_error": "In our tests of r²SCAN on nine mostly stiff crystals without moments, the gap's dE/d ln V was on average 1.0 eV from the measured one and its dE/dP 7 meV per GPa, though a soft crystal's error per GPa can be many times that."}, "notes": ["The slopes leave out spin–orbit coupling, which can change them.", "The remaining notes are on the crystal's structure and ground state.", "The gap in r²SCAN is typically 20 to 30% too narrow, by our tests."], "values": {"gap_slope_with_pressure_meV_per_GPa": 28.5, "gap_slope_with_log_volume_eV": -2.13, "least_direct_gap_slope_with_log_volume_eV": -2.13, "hydrostatic_bulk_modulus_GPa": 74.9}, "structure": {"cell": {"a": 3.706, "c": 5.678}, "sites": [["Hg", "1a", 0, 0, 0], ["Be", "1c", 0.5, 0.5, 0.5], ["S", "2g", 0, 0.5, 0.3059]], "relaxed_in": "r²SCAN", "starting_structure": "a calculated one from the Open Quantum Materials Database"}, "ground_state": {"method": "r²SCAN", "program": "dft", "energy_above_hull_meV_per_atom": 101, "band_gap_eV": 1.48, "band_gap_with_spin_orbit_eV": 1.47, "magnetic_order": "none"}, "notes_on_the_results": {"notes": ["With 2% less and more volume (steps of 0.02 in ln V), and the shape and atoms relaxed, the pressure changes by +1.56 and −1.44 GPa, which is a bulk modulus of 74.9 GPa. Each 1% of volume changes a by 0.40% and c by 0.20%.", "The r²SCAN gap changes by +42 meV when squeezed and by −43 meV when stretched, so dE/d ln V is −2.13 eV and dE/dP is 28.5 meV per GPa.", "The gap stays direct, so the least direct gap has nearly the same slope."]}, "run_times": {"this_property": ["r²SCAN relaxation in a fixed cell, 5 runs (4 atoms, 490 k-points): from 7 s (1 step) to 10 s (3 steps) on 4 vCPUs (Intel Xeon), summing to 43 s.", "r²SCAN single point with band energies, 3 runs (4 atoms, 108 k-points): from 4 s (bands at 45 k-points) to 5 s (bands at 39 k-points) on 4 vCPUs (Intel Xeon), summing to 13 s.", "Together these used 3.7 vCPU-minutes."]}}